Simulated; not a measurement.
{"formula": "BaSrCo2O6", "space_group": "P-6m2", "property": "magnetic ground state among collinear orders", "method": {"name": "r²SCAN+U (U = 2.3 eV on Co)", "program": "dft", "known_error": "On oxides and halides with a U in our tests, it told rightly whether a magnet has a net moment or is an antiferromagnet in 158 of 184, missed measured ordered moments by 0.3 μB on average, and gave an order to 10 of 11 that really have none. Its competing phases and elements may have used one too. Put on one zero, their energies agreed within 0.13 meV per atom in nine of ten, but about one magnetic run in fifty ended in another state."}, "notes": ["The moments are spins alone, and a site's is that within a sphere whose radius is about 0.4 of its atom's shortest bond.", "A label such as O1 counts that element's sites, in the structure's order.", "In our tests on oxides, the gap in r²SCAN with a U missed measured ones by 0.5 eV on average, and was about as often too wide as too narrow."], "caution": "Some of these results are doubtful; see the notes after them.", "values": {"magnetic_order": "ferromagnetic", "kind_of_order_is_decided_in_this_method": false, "net_moment_μB_per_formula_unit": 2.0, "magnetisation_T": 0.18, "site_moments_μB": {"Co": 0.96, "O1": [0.01, -0.01], "O2": -0.02}, "list_of_orders": [{"order": "parallel spins", "energy_meV_per_magnetic_atom": 0}, {"order": "spins opposed in none of the Co–Co pairs at 2.37 Å and 2/3 at 5.55 Å", "energy_meV_per_magnetic_atom": 0.1}, {"order": "spins opposed in half of the Co–Co pairs at 2.37 Å and 2/3 at 5.55 Å", "energy_meV_per_magnetic_atom": 22}, {"order": "spins opposed in half of the Co–Co pairs at 2.37 Å and none at 5.55 Å", "energy_meV_per_magnetic_atom": 22}, {"order": "spins opposed in all of the Co–Co pairs at 2.37 Å and 2/3 at 5.55 Å", "energy_meV_per_magnetic_atom": 38}]}, "structure": {"cell": {"a": 5.547, "c": 4.736}, "sites": [["Ba", "1a", 0, 0, 0], ["Sr", "1d", "1/3", "2/3", 0.5], ["Co", "2i", "2/3", "1/3", 0.2496], ["O", "3j", 0.5153, 0.4847, 0], ["O", "3k", 0.8172, 0.1828, 0.5]], "relaxed_in": "r²SCAN+U (U = 2.3 eV on Co)", "starting_structure": "a calculated one from the Materials Project"}, "ground_state": {"method": "r²SCAN+U", "program": "dft", "energy_above_hull_meV_per_atom": 21}, "notes_on_the_results": {"notes": ["By their coarse meshes of k-points, the list's energies can be several meV off.", "The magnetic order is undecided, since the lowest states are too close to rank with confidence. One of them has opposed spins and no net moment, and the values are for another.", "This is the lowest state found from 14 collinear starts. The list's distances and energies, per Co, are from rougher runs with fewer k-points, on the structure relaxed from parallel spins. With the full k-points, and relaxed only where that promised a gain, the best other state lies 0.1 meV per Co higher. The list leaves out further states, from +38 up.", "The electrons with a U may settle in several states, and this is the lowest that a search found in this cell. The orbitals with a U have less symmetry than the starting structure, and the atoms were free to follow. A run that starts from free atoms' orbitals, with high parallel spins, ends instead in a metal. That lies 30 meV per atom above the lowest state that a search of the orbitals finds, with both on a starting guess that a learned potential had relaxed and DFT hadn't."]}}